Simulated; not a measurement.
{"formula": "C", "space_group": "Fd-3m", "property": "relaxed structure and ground state", "method": {"name": "OFR2", "program": "VASP 6.6.1", "in_general": "The crystal is relaxed with density functional theory in VASP, a plane-wave PAW code, using OFR2, a meta-GGA functional that takes the density's Laplacian in place of the orbitals' kinetic energy, with spin. DFT starts from a learned potential's guess (PET-MAD or PET-OMat) where that lies near the starting structure, and from the starting structure too where the guess goes far. A few collinear magnetic orders are tried wherever a moment survives, and the relaxation keeps the starting symmetry unless such an order lowers it. All this is at 0 K, for perfectly ordered crystals, without zero-point energy, spin–orbit coupling, a Hubbard U or long-range dispersion forces. VASP gives the energies, forces and stresses, and our own optimiser moves the atoms and the cell, with the stress corrected for the finite cutoff. In our tests 14 of 17 magnets with up to four atoms gave a result, for 4 to 38 core-hours each, and most larger ones hadn't after three hours on 16 CPUs. Its stress missed its energy's slope by enough to move the volumes of elemental H, Mn and Fe by 4 to 5%, and its forces on Zr were noisy by up to 0.08 eV/Å. Two elements that it doesn't take here converged in it to energies that seem too low by over 0.1 eV per atom, and a compound could do the same."}, "values": {"volume_Å3_per_atom": 5.71, "density_g_per_cm3": 3.49, "formation_energy_eV_per_atom": 0.034, "band_gap_eV": 4.05, "least_direct_gap_eV": 5.66, "magnetic_order": "none"}, "structure": {"origin_choice": 2, "cell": {"a": 3.574}, "sites": [["C", "8a", 0.125, 0.125, 0.125]], "relaxed_in": "OFR2", "starting_structure": "a measured one from the Crystallography Open Database", "before_relaxation": {"space_group": "Fd-3m", "origin_choice": 2, "cell": {"a": 3.567}, "sites": [["C", "8a", 0.125, 0.125, 0.125]]}}, "measured": ["Measured at 293 K: a = 3.567 Å (Houben et al., Journal of Applied Crystallography, 2023; COD 2300702). The relaxed volume is 0.6% larger."], "notes_on_the_results": {"notes": ["Relaxed C: space group Fd-3m, 2 atoms in the primitive cell, 5.71 Å³ per atom, 3.49 g/cm³", "Neighbours: C has 4 C at 1.55 Å.", "Formation energy: 0.034 eV per atom, from graphite (space group P6_3/mmc).", "Magnetism: no moments survive from a start with parallel spins.", "Band gap (OFR2): 4.05 eV, indirect, from Γ to a point near k = (0.73, 0, 0). The least direct gap is 5.66 eV, at Γ. Here k is in the reciprocal axes of the conventional cell."]}, "run_times": {"this_calculation": ["VASP, OFR2 single point, 2 runs (2 atoms): 17 s (7×7×7 k-mesh, spin-polarised, light settings) and 17 s (12×12×12 k-mesh) on 4 vCPUs (AMD EPYC).", "The learned potential PET-OMat, finite-difference Hessian to precondition DFT's relaxation (2 atoms): 9 s on 4 vCPUs (AMD EPYC).", "VASP, OFR2 relaxation (2 atoms, 7×7×7 k-mesh, 2 steps): 22 s on 4 vCPUs (AMD EPYC).", "VASP, OFR2 single point with band energies (2 atoms, 9×9×9 k-mesh, bands at 154 k-points): 39 s on 4 vCPUs (AMD EPYC).", "Together these used 6.9 vCPU-minutes."]}}